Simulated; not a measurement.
{"formula": "La2PtAu3", "space_group": "Pmm2", "property": "optical response and colour of a metal", "method": {"name": "r²SCAN", "program": "dft", "known_error": "In our tests on 21 metals, its reflectance near 633 nm missed the measured one by 4 percentage points in the median, but by 19 to 28 in copper, TiN and AuAl₂, and in an earlier test by 38 in VN."}, "notes": ["The spectrum is that of independent particles, without local fields or spin–orbit coupling. The free electrons' damping isn't calculated, but taken as 0.1 eV. The transitions between bands are smeared by 0.1 eV, and their lifetimes, which would smooth peaks and dips, are left out.", "A reflectance is a flat surface's at normal incidence, and the colour is that of its mirror reflection in daylight. They and ε are means over polarisations. The film is free-standing and has that mean ε, and the sunlight is AM1.5G. The sphere is far smaller than the wavelength, and a value for a range is a mean over photon energy. The dip is the lowest clear local minimum from 390 to 750 nm, and its place is only rough.", "r²SCAN puts the filled d bands of Au too high, so any transitions from them begin too low, in a true metal by some tenths of an eV. r²SCAN misplaces the f levels of La, so the transitions from or to them are unreliable.", "The lowest plasmon is taken as the first energy at which ε₁ rises through zero with an ε₂ under 2, or under 5 if that zero is sharp. The strongest peak of energy loss can lie far higher. Over 8 eV ε₁ often grazes zero, so the plasmon can be many eV wide, and another zero could have counted. Its energy hasn't been tested against measurement."], "structure": {"cell": {"a": 3.79, "b": 4.385, "c": 8.716}, "sites": [["La", "1a", 0, 0, 0], ["La", "1b", 0, 0.5, 0.4708], ["Pt", "1c", 0.5, 0, 0.3405], ["Au", "1c", 0.5, 0, 0.6496], ["Au", "1d", 0.5, 0.5, 0.1508], ["Au", "1d", 0.5, 0.5, 0.8352]], "relaxed_in": "r²SCAN", "starting_structure": "a calculated one from the Alexandria database"}, "values": {"unscreened_plasma_energy_of_free_electrons_eV": 4.52, "least_unscreened_plasma_energy_over_polarisations_eV": 3.93, "polarisation_of_plasmon_and_onset": "along c", "lowest_plasmon_eV": 10.77, "interband_onset_eV": null, "reflectance_percent": {"450 nm": 43, "550 nm": 35, "633 nm": 46, "650 nm": 48}, "permittivity_at_633_nm": {"ε1": -1.7, "ε2": 9.9}, "dip_in_reflectance": {"wavelength_nm": 550, "reflectance_percent": 35}, "interband_ε2": {"0.5 eV": 41, "0.75 eV": 30, "1 eV": 21, "1.25 eV": 18, "1.5 eV": 15, "2 eV": 9.1, "3 eV": 11, "5 eV": 7.4}, "plasmonic_quality_−ε1/ε2_at_633_nm": 0.17, "colour_CIELAB": {"L*": 68, "a*": 9, "b*": -5, "C*": 11}, "sunlight_absorbed_by_an_opaque_piece_percent": 46, "daylight_through_a_10_nm_film_percent": 43, "width_of_hyperbolic_range_eV": 0.0, "absorption_of_a_small_sphere_in_water_um2_per_um3": {"400 to 700 nm": 19, "700 to 1350 nm": 8.3}, "mean_interband_ε2_from_800_to_2500_nm": 24}, "ground_state": {"method": "r²SCAN", "program": "dft", "energy_above_hull_meV_per_atom": 27, "magnetic_order": "none"}, "notes_on_the_results": {"notes": ["The free electrons' plasma energy is 4.52 eV (3.9 along a, 4.7 along b and 4.9 along c). The plasmon is given for light polarised along c, where the crystal conducts best. That polarisation's ε₁ first rises through zero at 2.03 eV, but with an ε₂ of 8.4 that is too damped to count as a plasmon. The lowest zero that is sharp, or has little loss, is the plasmon at 10.77 eV.", "Up to 8 eV, the mean ε₂ of the transitions between bands has a local peak of 13 at 2.7 eV. For light polarised along c, the ε₂ of the transitions between bands is already over 1 at 0.3 eV, the lowest energy that is looked at, so no onset is given. A clear window, in which it stays under 1 just above the plasmon, is looked for only where the plasmon lies under 5 eV.", "At 633 nm, by axis, ε is 0.80 + 11i along a, −4.9 + 10i along b and −1.1 + 8.7i along c. Depending on the polarisation, it reflects 42% along a, 55% along b and 43% along c, a contrast of 13 points.", "Between 0.5 and 5 eV, a small sphere of it in water absorbs with its most prominent peak at 2.08 eV, where its cross-section for each volume is 22 μm² per μm³ and ε is −2.6 + 8.6i for the polarisation that absorbs most. By 5 eV that cross-section has risen further, to 61. The sphere's plasmon needs ε₁ near −3.5 and a small ε₂.", "From 3.79 eV to 5.15 eV, ε₁ is negative for one polarisation and positive for another, and that is the widest of several such stretches. But to count as hyperbolic it has to be larger in size than ε₂ in both, and no such range is 0.05 eV wide. Within that stretch it comes nearest at 4.48 eV, where ε is 1.7 + 8.7i along a, −2.7 + 8.9i along b and 0.37 + 7.2i along c."]}, "run_times": {"this_property": ["r²SCAN single point with independent-particle optics (6 atoms, 432 k-points, 216-point k-mesh for the optics, 121 bands, k·p interpolation between the k-points): 91 s on 4 vCPUs (AMD EPYC)."]}}